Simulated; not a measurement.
{"formula": "Ca3Cu3Zn", "space_group": "C2/m", "property": "electric field gradients and quadrupole couplings", "method": {"name": "r²SCAN", "program": "dft", "known_error": "In our tests on 74 crystals, 83 quadrupole couplings of various elements lay typically 10% from the measured ones, and within 25% four times in five, though small ones can be far off."}, "notes": ["The gradients are for atoms at rest. Vzz is the tensor's principal value of largest size. A coupling is the size of eQVzz/h, for the isotope's tabulated quadrupole moment Q (Stone, IAEA, INDC(NDS)-0833, 2021). A site's number counts its element's sites in the structure's order."], "caution": "Some of these results are doubtful; see the notes after them.", "structure": {"cell": {"a": 10.67, "b": 4.251, "c": 14.428, "beta": 110.69}, "sites": [["Ca", "4i", 0.0347, 0, 0.385], ["Ca", "4i", 0.1048, 0, 0.9225], ["Ca", "4i", 0.2529, 0, 0.2331], ["Cu", "4i", 0.3723, 0, 0.4616], ["Cu", "4i", 0.4054, 0, 0.9218], ["Cu", "4i", 0.4436, 0, 0.7653], ["Zn", "4i", 0.2537, 0, 0.5972]], "relaxed_in": "r²SCAN", "starting_structure": "a calculated one from the Alexandria database"}, "values": {"sites": {"Ca1": {"Vzz_1e21_V_per_m2": 1.52, "asymmetry": 0.19, "isotope": "43Ca", "quadrupole_coupling_size_MHz": 1.49, "highest_NQR_line_MHz": 0.319}, "Ca2": {"Vzz_1e21_V_per_m2": -0.96, "asymmetry": 0.36, "isotope": "43Ca", "quadrupole_coupling_size_MHz": 0.95, "highest_NQR_line_MHz": 0.201}, "Ca3": {"Vzz_1e21_V_per_m2": 0.76, "asymmetry": 0.06, "isotope": "43Ca", "quadrupole_coupling_size_MHz": 0.751, "highest_NQR_line_MHz": 0.161}, "Cu1": {"Vzz_1e21_V_per_m2": 2.4, "asymmetry": 0.92, "Vzz_axis": "at 78° to its shortest bond (to Zn)", "isotope": "63Cu", "quadrupole_coupling_size_MHz": 12.7, "highest_NQR_line_MHz": 7.21}, "Cu2": {"Vzz_1e21_V_per_m2": -2.99, "asymmetry": 0.87, "Vzz_axis": "at 32° to its shortest bond (to Cu)", "isotope": "63Cu", "quadrupole_coupling_size_MHz": 15.9, "highest_NQR_line_MHz": 8.9}, "Cu3": {"Vzz_1e21_V_per_m2": -3.16, "asymmetry": 0.68, "Vzz_axis": "at 26° to its shortest bond (to Cu)", "isotope": "63Cu", "quadrupole_coupling_size_MHz": 16.8, "highest_NQR_line_MHz": 9.02}, "Zn": {"Vzz_1e21_V_per_m2": 1.49, "asymmetry": 0.1, "isotope": "67Zn", "quadrupole_coupling_size_MHz": 4.39, "highest_NQR_line_MHz": 1.31}}}, "ground_state": {"method": "r²SCAN", "program": "dft", "energy_above_hull_meV_per_atom": 13, "magnetic_order": "none"}, "notes_on_the_results": {"notes": ["At Cu1, a coarser mesh of k-points changes the gradient by 8%.", "By Löwdin's projections, Cu1's d orbitals hold 9.80 electrons, and dxy + dx²−y² − (dxz + dyz)/2 − dz² is 0.00, with z along the axis of Vzz; Cu2's d orbitals hold 9.79 electrons, and dxy + dx²−y² − (dxz + dyz)/2 − dz² is +0.01, with z along the axis of Vzz; Cu3's d orbitals hold 9.79 electrons, and dxy + dx²−y² − (dxz + dyz)/2 − dz² is +0.01, with z along the axis of Vzz. These counts move charge from anions to cations, so they compare only between sites with like neighbours, and to about 0.03 electron. A positive imbalance makes Vzz more positive, but uneven p orbitals, which aren't counted, often outweigh it.", "At Ca1, Ca2, Ca3 and Zn, a coarser mesh of k-points may change the gradient by up to a quarter, or by 0.04 × 10²¹ V/m² where it is small.", "Where the asymmetry is near 1, Vzz's sign and axis say little.", "The remaining notes are on the crystal's structure and ground state.", "The crystal lies 13 meV per atom above another structure of this formula, one built by analogy with a form of La₃Cu₃Zn, in space group Cmcm."]}, "run_times": {"this_property": ["r²SCAN single point with electric field gradients, 2 runs (14 atoms): 19 s (288 k-points) and 44 s (735 k-points) on 16 vCPUs (AMD EPYC).", "r²SCAN single point (14 atoms, 288 k-points): 27 s on 16 vCPUs (AMD EPYC).", "Together these used 24 vCPU-minutes."]}}